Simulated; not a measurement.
{"formula": "NaAu2Sb2", "space_group": "C2/m", "property": "Mössbauer parameters", "of": {"nucleus": "197Au"}, "method": {"name": "r²SCAN+rVV10", "program": "dft", "known_error": "Those of linear gold(I) were 11 to 38% too small, and those of square-planar gold(III) up to 1.9 mm/s off, most of all where the measured one is near zero."}, "notes": ["Spin–orbit coupling is left out, which can move the gradients at and beside Au and Sb. In our tests it moved some heavy elements' by next to nothing, and Bi's in Bi₂Se₃ by over half."], "values": {"sites": {"Au": {"isomer_shift_mm_per_s": null, "quadrupole_splitting_mm_per_s": 2.9, "Vzz_1e21_V_per_m2": 25.0, "asymmetry": 0.76, "Vzz_axis": "along a"}}}, "structure": {"cell": {"a": 11.957, "b": 4.551, "c": 5.009, "beta": 116.5}, "sites": [["Na", "2a", 0, 0, 0], ["Au", "4i", 0.22, 0, 0.8234], ["Sb", "4i", 0.3766, 0, 0.4826]], "relaxed_in": "r²SCAN+rVV10", "starting_structure": "a calculated one, made by putting other elements into a structure from the Materials Project or the Crystallography Open Database and relaxing it with the learned potential PET-OMat"}, "ground_state": {"method": "r²SCAN+rVV10", "program": "dft", "energy_above_hull_meV_per_atom": 30, "magnetic_order": "none"}, "notes_on_the_results": {"notes": ["The parameters are for atoms at rest. Velocities are for the γ ray of 77.3 keV. The splitting has the sign of eQVzz, for the ground level's tabulated quadrupole moment Q of +547 mb (Stone, IAEA, INDC(NDS)-0833, 2021).", "At Au the isomer shift comes out as +2.09 mm/s.", "By Löwdin's projections in the DFT code, Au's d orbitals hold 9.69 electrons, and dxy + dx²−y² − (dxz + dyz)/2 − dz² is −0.11, with z along the axis of Vzz. These counts move charge from anions to cations, so they compare only between sites with like neighbours, and to about 0.03 electron. A positive imbalance makes Vzz more positive, but uneven p orbitals, which aren't counted, often outweigh it.", "The isomer shift is against a source in Pt, from the density at the nucleus by a straight line that is fitted to the measured shifts of 12 sites. It misses those by nearly a fifth of their range, so the shift isn't given as a value."]}, "run_times": {"this_property": ["r²SCAN+rVV10 single point with electric field gradients (5 atoms, 3,456 k-points): 3.6 min on 4 vCPUs (Intel Xeon).", "r²SCAN+rVV10 single point with electric field gradients on a coarser k-mesh as a check (5 atoms, 1,620 k-points): 45 s on 4 vCPUs (Intel Xeon).", "r²SCAN+rVV10 single point (5 atoms, 768 k-points): 9 s on 16 vCPUs (Intel Xeon).", "Together these used 20 vCPU-minutes."]}}